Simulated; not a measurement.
{"formula": "Zr2InC", "space_group": "P6_3/mmc", "property": "the elastic constants, and the bulk, shear and Young's moduli", "method": {"name": "small strains, starting from the crystal as relaxed in PBE", "program": "our DFT code", "run_in": "PBE", "as_run": ["Our DFT code strained the relaxed crystal, in PBE."], "in_general": "The cell is strained slightly along each independent direction, its atoms are relaxed, and the elastic constants are read from the stresses, in the ground state's own method and magnetic order. The moduli are Hill's means for a dense polycrystal at 0 K. They say how a perfect crystal gives at first, and nothing of when it yields or breaks. Our DFT code, VASP or ABINIT gives the forces and stresses, and our own scripts fit the constants to them. Outside our DFT code they also relax the atoms, and they correct VASP's stress for its cutoff."}, "notes": ["Our DFT code strained the relaxed crystal, in PBE."], "values": {"bulk_modulus_in_GPa": 119, "shear_modulus_in_GPa": 83, "Young's_modulus_in_GPa": 202}, "structure": {"cell": {"a": 3.366, "c": 15.104}, "sites": [["Zr", "4f", "1/3", "2/3", 0.5818], ["In", "2c", "1/3", "2/3", 0.25], ["C", "2a", 0, 0, 0]], "relaxed_in": "PBE", "starting_structure": "a calculated one from the Materials Project"}, "notes_on_the_results": {"notes": ["Elastic constants in GPa (atoms relaxed under strains of about 2%, x along a and y in the plane of a and b): C₁₁ = 250, C₁₂ = 62.3, C₁₃ = 57.7, C₃₃ = 216, C₄₄ = 72.7.", "A polycrystal, by Hill's mean: bulk modulus 119 GPa, shear modulus 83.2 GPa, Young's modulus 202 GPa, Poisson's ratio 0.22."]}, "run_times": {"this_calculation": ["Our DFT code, PBE relaxation in a fixed cell for the elastic constants, 4 runs (8 atoms, 2,000 k-points): from 6 s (3 steps) to 34 s (4 steps) on 16 vCPUs (AMD EPYC), summing to 82 s."]}}